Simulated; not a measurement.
{"formula": "RbMnTiS3", "space_group": "P-1", "property": "effective masses", "method": {"name": "r²SCAN without spin–orbit coupling or phonons, as the bare bands' conductivity masses, averaged over each edge's carriers at 300 K", "program": "The DFT code and BoltzTraP2 26.3.1", "known_error": "We have no test on magnets or on bands as narrow as its holes', whose masses depend strongly on the functional, and whose real carriers often hop as small polarons."}, "notes": ["A carrier's mass is the harmonic mean over directions.", "The distance to the next band is the least at one k-point, among the states within 0.1 eV of the edge.", "A density-of-states mass is that of one band with both spins which would hold as many carriers.", "The moments are held in their order, which a real crystal may have lost at 300 K. Another order, even of nearly the same energy, can halve or double a heavy mass.", "Values are capped at 50 mₑ. A heavier mass is only rough, and the interpolation's noise can make it far too light.", "Coordinates of k are in the reciprocal axes of the conventional cell.", "The remaining notes are on the crystal's structure and ground state.", "r²SCAN can choose the wrong magnetic order, or give one to a crystal that really has none."], "caution": "Some of these results are doubtful; see the notes after them.", "structure": {"cell": {"a": 7.433, "b": 7.674, "c": 10.517, "alpha": 84.79, "beta": 69.44, "gamma": 75.69}, "sites": [["Rb", "2i", 0.0029, 0.4855, 0.2489], ["Rb", "2i", 0.4939, 0.5168, 0.7487], ["Mn", "2i", 0.1461, 0.9317, 0.2551], ["Mn", "2i", 0.3528, 0.0728, 0.7606], ["Ti", "1a", 0, 0, 0], ["Ti", "1d", 0.5, 0, 0], ["Ti", "2i", 0.2548, 0.9978, 0.4892], ["S", "2i", 0.0729, 0.7757, 0.4574], ["S", "2i", 0.1527, 0.8871, 0.7498], ["S", "2i", 0.2125, 0.2298, 0.9594], ["S", "2i", 0.2821, 0.7796, 0.0491], ["S", "2i", 0.3481, 0.1208, 0.2489], ["S", "2i", 0.425, 0.22, 0.5507]], "relaxed_in": "r²SCAN", "starting_structure": "a calculated one from the Alexandria database"}, "values": {"electron_mass_mₑ": 1.4, "electron_masses_by_direction_mₑ": {"along a": 0.48, "normal to the ab plane": 14, "normal to the ac plane": "over 50"}, "electron_density_of_states_mass_mₑ": 3.2, "effective_density_of_conduction_states_at_300_K_per_cm3": 1.5e+20, "conduction_bottom_at": "zone-boundary point k = (0, 0.5, 0)", "distance_to_the_next_conduction_band_of_its_spin_eV": 0.13, "distance_to_the_conduction_bottom_of_the_other_spin_eV": 0.02, "hole_mass_mₑ": 7.6, "hole_masses_by_direction_mₑ": {"at 13° from a": 4.9, "at 13° from the normal to the ab plane": 5.3, "normal to the ac plane": "over 50"}, "hole_density_of_states_mass_mₑ": 7.3, "effective_density_of_valence_states_at_300_K_per_cm3": 5e+20, "valence_top_at": "near k = (0.43, 0.33, 0.27)", "distance_to_the_next_valence_band_of_its_spin_eV": 0.07, "distance_to_the_valence_top_of_the_other_spin_eV": 0.05}, "ground_state": {"method": "r²SCAN", "program": "dft", "energy_above_hull_meV_per_atom": 56, "magnetic_order": "ferrimagnetic"}, "notes_on_the_results": {"notes": ["Electrons, whose edge lies at the zone-boundary point k = (0, 0.5, 0): 0.48 mₑ along a, 14.1 normal to the ab plane and 160 normal to the ac plane, with a harmonic mean of 1.38. Their density-of-states mass, that of one band with both spins which would hold as many carriers as all their valleys do, is 3.22 mₑ. At the edge's own wavevector, the next band of its spin lies 0.48 eV higher. Among the states within 0.1 eV of the edge, that vertical distance falls to about 0.13 eV. The other spin's edge lies about 0.02 eV higher.", "Holes, whose edge lies at a point near k = (0.43, 0.33, 0.27): 4.92 mₑ at 13° from a, 5.28 at 13° from the normal to the ab plane and over 310 normal to the ac plane, with a harmonic mean of 7.58. Their density-of-states mass, that of one band with both spins which would hold as many carriers as all their valleys do, is 7.32 mₑ. At the edge's own wavevector, the next band of its spin lies 0.20 eV lower. Among the states within 0.1 eV of the edge, that vertical distance falls to about 0.07 eV. The other spin's edge lies about 0.05 eV lower.", "HSE06 puts the valence top at zone-boundary point k = (0, 0.5, 0.5), so the holes' masses may differ from these.", "The gap of these bands, 0.31 eV, is well under HSE06's, 1.71, but HSE06 can overstate the gaps of such compounds, so either may be the nearer.", "The real crystal may be a metal, without these band edges.", "The remaining notes are on the crystal's structure and ground state.", "The crystal's relaxation began in space group Cmcm with 12 atoms in the primitive cell, and didn't keep that symmetry.", "Against the structure on which the magnetic orders were first compared, the lowest one's relaxation shifts atoms by up to 0.11 Å.", "Without a U, the gap in r²SCAN of a compound with moments on an open d shell can be several times too narrow."]}, "run_times": {"this_property": ["r²SCAN single point with band energies, 6 runs (24 atoms, 320 k-points, spin-polarised): from 1.9 min to 4.3 min (both of those: bands at 320 k-points) on 16 vCPUs, summing to 19 min.", "BoltzTraP2, band interpolation and Boltzmann transport (24 atoms, 11 bands, 583 irreducible k-points): 9 s on 4 vCPUs (AMD EPYC).", "Together these used 5.0 vCPU-hours."]}}